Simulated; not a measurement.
{"formula": "Sc6FeCo5", "space_group": "Immm", "property": "electric field gradients and quadrupole couplings", "method": {"name": "r²SCAN", "program": "dft", "known_error": "In our tests on 74 crystals, none a known magnet or with a U, 83 quadrupole couplings lay typically 10% from the measured ones, but small ones can be far off, and in four salts with nearly degenerate d orbitals Fe's Mössbauer splittings were mostly 1.6 to 3 times too large."}, "notes": ["The gradients are for atoms at rest. Vzz is the tensor's principal value of largest size. A coupling is the size of eQVzz/h, for the isotope's tabulated quadrupole moment Q (Stone, IAEA, INDC(NDS)-0833, 2021). A site's number counts its element's sites in the structure's order.", "The gradients are those of the magnetic state, whose order, uneven filling of the orbitals or slight distortion can give a site a gradient or an asymmetry that the structure's symmetry forbids. Where it makes a site's atoms differ, the largest is given. An NQR line leaves out the hyperfine field of that order, which would split it.", "The remaining notes are on the crystal's structure and ground state.", "r²SCAN puts the magnetic metals Cr, Fe and Co too low in energy beside many of their compounds, so one that has been made can seem unstable, most of all where that element is among its competing phases.", "r²SCAN can give a metal moments that are too large, or that the real one lacks, and can choose the wrong order."], "caution": "Some of these results are doubtful; see the notes after them.", "values": {"sites": {"Sc1": {"Vzz_1e21_V_per_m2": 1.29, "asymmetry": 0.23, "Vzz_axis": "at 54° to its shortest bond (to Co)", "isotope": "45Sc", "quadrupole_coupling_size_MHz": 6.85, "highest_NQR_line_MHz": 1.46}, "Sc2": {"Vzz_1e21_V_per_m2": 1.39, "asymmetry": 0.33, "Vzz_axis": "at 54° to its shortest bond (to Co)", "isotope": "45Sc", "quadrupole_coupling_size_MHz": 7.39, "highest_NQR_line_MHz": 1.57}, "Fe": {"Vzz_1e21_V_per_m2": -8.69, "asymmetry": 0.25}, "Co1": {"Vzz_1e21_V_per_m2": -1.27, "asymmetry": 0.61, "isotope": "59Co", "quadrupole_coupling_size_MHz": 12.9, "highest_NQR_line_MHz": 2.65}, "Co2": {"Vzz_1e21_V_per_m2": -1.61, "asymmetry": 0.64, "isotope": "59Co", "quadrupole_coupling_size_MHz": 16.4, "highest_NQR_line_MHz": 3.35}, "Co3": {"Vzz_1e21_V_per_m2": -1.9, "asymmetry": 0.5, "isotope": "59Co", "quadrupole_coupling_size_MHz": 19.3, "highest_NQR_line_MHz": 4.04}}}, "structure": {"cell": {"a": 4.418, "b": 6.415, "c": 13.259}, "sites": [["Sc", "4g", 0, 0.256, 0], ["Sc", "8l", 0, 0.2469, 0.3325], ["Fe", "2b", 0, 0.5, 0.5], ["Co", "2c", 0.5, 0.5, 0], ["Co", "4i", 0, 0, 0.1643], ["Co", "4j", 0.5, 0, 0.3325]], "relaxed_in": "r²SCAN", "starting_structure": "a calculated one from the Alexandria database"}, "ground_state": {"method": "r²SCAN", "program": "dft", "energy_above_hull_meV_per_atom": 48, "magnetic_order": "antiferromagnetic"}, "notes_on_the_results": {"notes": ["At Fe, Co1, Co2 and Co3, a coarser mesh of k-points may change the gradient by up to a quarter, or by 0.04 × 10²¹ V/m² where it is small.", "The remaining notes are on the crystal's structure and ground state.", "In its magnetic order, a distortion strains the crystal by up to 1.2%, which is averaged out in the structure that is given."]}, "run_times": {"this_property": ["r²SCAN single point with electric field gradients, 2 runs (24 atoms, spin-polarised): 1.7 min (240 k-points) and 3.0 min (540 k-points) on 16 vCPUs (AMD EPYC)."]}}